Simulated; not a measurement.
{"formula": "Ba2YMoO6", "space_group": "C2/m", "property": "refractive index and optical absorption", "method": {"name": "r²SCAN+U by independent particles, moved to HSE06's gap, without excitons, local fields, phonons or spin–orbit coupling", "program": "dft", "known_error": "We have no test on magnets, and in our tests on 54 other crystals with direct gaps over 1.2 eV, it missed the refractive index measured below the gap by 3% on average."}, "notes": ["Those differ slightly, which adds to the error of any difference between the runs, and can by itself fail a check.", "In a magnet one shift for all transitions is crude, and those within an ion's own shell, which colour many such crystals, are missing.", "The onsets share the error of HSE06's gap. In our one test on a magnet of a 4d or 5d metal HSE06's gap was about 2 eV wider than the measured one, and in 44 magnetic insulators of 3d metals it missed by 0.7 eV on average.", "The remaining notes are on the crystal's structure and ground state.", "The gap in r²SCAN+U may be too narrow, but a U on Mo or W can also open a gap in a crystal that is really a metal.", "r²SCAN+U can choose the wrong magnetic order, or give one to a crystal that really has none.", "A U can give moments to a compound with one d electron that really has none, as it does the metal SrVO₃, and VO₂, whose ions really pair."], "caution": "Some of these results are doubtful; see the notes after them.", "structure": {"cell": {"a": 8.292, "b": 8.491, "c": 5.916, "beta": 134.4}, "sites": [["Ba", "4g", 0, 0.2511, 0], ["Y", "2c", 0, 0, 0.5], ["Mo", "2d", 0, 0.5, 0.5], ["O", "4h", 0, 0.2623, 0.5], ["O", "4i", 0.2496, 0, 0.4581], ["O", "4i", 0.2837, 0, 0.025]], "relaxed_in": "r²SCAN+U (U = 2.7 eV on Mo)", "starting_structure": "a calculated one from the Alexandria database"}, "values": {"refractive_index_at_long_wavelengths": 2.19, "electronic_permittivity": 4.79, "refractive_index_at_589_nm": 2.27, "refractive_index_at_589_nm_by_polarisation": {"along b": 2.25, "at 23° from c": 2.26, "at 21° from a": 2.3}, "birefringence_at_long_wavelengths": 0.059, "birefringence_at_589_nm": 0.047, "abbe_number": null, "onset_of_direct_absorption_at_1_per_μm_eV": 3.08, "onset_above_band_gap_eV": 1.85, "onset_of_direct_absorption_at_10_per_μm_eV": 3.13, "direct_absorption_at_589_nm_per_μm": 0.28, "efficiency_of_an_ideal_solar_cell_0.5_μm_thick_by_direct_absorption_percent": 8.2}, "ground_state": {"method": "r²SCAN+U", "program": "dft", "energy_above_hull_meV_per_atom": 0, "magnetic_order": "antiferromagnetic"}, "notes_on_the_results": {"notes": ["Every transition is moved up by 0.34 eV, which makes the least direct gap 1.25 eV, as in HSE06. That is also its band gap, to within 0.02 eV.", "The transition across r²SCAN+U's least direct gap is forbidden or nearly so: its Kane energy 2|p|²/m is under 0.01 eV. The first transition at that point whose mean Kane energy is 1 eV or more lies 2.76 eV higher.", "Direct absorption that is under 1 per μm, but can still matter in a thick piece, begins at the least direct gap of 1.25 eV.", "Some polarisation reaches 1 per μm at 2.90 eV, and at 3.22 eV all of them do, a spread of 0.32 eV. The first polarisation lies at 55° from c and the last along a, 79° apart. In between, the strongest absorption falls back to 0.26 per μm, at 3.04 eV.", "Up to 8 eV, the mean ε₂, smoothed by 0.1 eV, has peaks of 1.6 at 3.2 eV, 3.9 at 4.5 eV, 4.0 at 5.1 eV and 7.6 at 7.7 eV.", "Light of 589 nm lies above the direct gap, so the index there is the real part of a complex one, which we haven't tested and which can change fast with the wavelength. The mean index rises by 0.0891 from 656 to 486 nm, for an Abbe number of 14.3, which doesn't count, since the crystal absorbs at or near those wavelengths.", "Sunlight (AM1.5G) offers 38.2 mA/cm² above the band gap of 1.24 eV, of which a film 500 nm thick on a mirror, with no reflection at its front, absorbs 9.8. With only the radiative loss of a perfect absorber with that gap, a film's efficiency would be 8.2%.", "HSE06 can hold up moments and open a false gap in a compound of a 4d or 5d metal that is really a metal, as many ruthenates and molybdates are."]}, "run_times": {"this_property": ["HSE06 single point with band energies (20 atoms, 30 k-points, bands at 5 k-points, spin-polarised): 78 s on 16 vCPUs (AMD EPYC).", "PBEsol+U single point, 2 runs (20 atoms, 8 k-points, spin-polarised): 13 s each on 4 vCPUs (AMD EPYC).", "PBEsol+U search for the lowest filling of the orbitals (20 atoms, 8 k-points, spin-polarised, light settings): 1.8 min on 4 vCPUs (AMD EPYC).", "HSE06 single point with band energies (20 atoms, 30 k-points, bands at 5 k-points, spin-polarised): 5.4 min on 16 vCPUs (AMD EPYC).", "r²SCAN+U single point with independent-particle optics, 2 runs (20 atoms, 180 k-points, spin-polarised): 52 s (1 k-point for the optics, 67 empty bands) and 28 min (103 empty bands, k·p interpolation between the k-points) on 16 vCPUs (AMD EPYC).", "Together these used 9.6 vCPU-hours."]}}